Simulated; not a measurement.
{"formula": "La2SbP", "space_group": "R-3m", "property": "relaxed structure and formation energy", "method": {"name": "r²SCAN+rVV10", "program": "our DFT code"}, "notes": ["A learned potential took the relaxation's first steps, and DFT finished it. No distortion of lower symmetry was looked for, except any that an order of spins or orbitals brings, so the crystal may be unstable against one.", "The values with spin–orbit coupling rest on a further run, with no atom moved. All the others leave it out.", "The hull is built from a list of measured and predicted phases of these elements, in the same method. Most of those were relaxed by a learned potential and then loosely by DFT, which in a few left the potential's cell as it was.", "The states at the Fermi level are averaged over about 0.1 eV.", "Our list of phases has no other structure of this formula, so none was compared."], "structure": {"cell": {"a": 4.428, "c": 21.939}, "sites": [["La", "6c", 0, 0, 0.2433], ["Sb", "3a", 0, 0, 0], ["P", "3b", 0, 0, 0.5]], "relaxed_in": "r²SCAN+rVV10", "before_relaxation": {"source": "a calculated one from the Alexandria database", "space_group": "R-3m", "cell": {"a": 4.43, "c": 21.995}, "sites": [["La", "6c", 0, 0, 0.2429], ["Sb", "3a", 0, 0, 0], ["P", "3b", 0, 0, 0.5]]}}, "values": {"formation_energy_eV_per_atom": -1.64, "energy_above_hull_meV_per_atom": 30, "cohesive_energy_eV_per_atom": 5.34, "band_gap_eV": 0.0, "states_at_fermi_level_per_eV_per_atom": 0.08, "unenhanced_sommerfeld_coefficient_mJ_per_K2_per_mol_of_atoms": 0.19, "density_g_per_cm3": 5.76, "volume_Å3_per_atom": 31.04, "magnetic_order": "none", "formation_energy_with_spin_orbit_eV_per_atom": -1.644, "band_gap_with_spin_orbit_eV": 0.0, "states_at_fermi_level_with_spin_orbit_per_eV_per_atom": 0.1, "dimensions_of_bonding": 3, "is_polar": false, "nearest_neighbours_Å": {"La–P": 3.06, "La–Sb": 3.23}, "neighbours": {"La": "3 P at 3.06 Å and 3 Sb at 3.23 Å", "Sb": "6 La at 3.23 Å [octahedron, angles 87 to 93°]", "P": "6 La at 3.06 Å [PLa₆ octahedron]"}, "lowest_mixture_of_other_formulas": [{"formula": "LaP", "space_group": "Fm-3m", "share_of_atoms": 0.5, "formation_energy_eV_per_atom": -1.819, "structure_is_from": "the Materials Project"}, {"formula": "LaSb", "space_group": "Fm-3m", "share_of_atoms": 0.5, "formation_energy_eV_per_atom": -1.52, "structure_is_from": "the Materials Project"}], "energy_above_that_mixture_meV_per_atom": 30}, "repeats": [{"of": "relaxation and ground state", "report": ["VASP relaxed La₂SbP again in r²SCAN+rVV10, from our DFT code's structure but with its own starting spins, with VASP's own PAW files and energies of the elements. Our DFT code's values are in brackets.", "It has space group R-3m, with a = 4.428 Å (4.428 Å), c = 21.955 Å (21.939 Å), and no atom shifted by more than 0.002 Å within the cell.", "Formation energy: −1.640 eV per atom (−1.640).", "Volume: 31.07 Å³ per atom (31.04).", "Gap: 0.00 eV (0.00)."], "run_times": {"this_calculation": ["The learned potential PET-OMat, finite-difference Hessian to precondition DFT's relaxation, 2 runs (4 atoms): 12 to 13 s each on 4 vCPUs (AMD EPYC)."]}}], "notes_on_the_results": {"notes": ["Through its 3 P, La shares edges with 3 La, and corners with 9 La (La–P–La 93 to 180°). That count leaves out Sb.", "The formation energy is relative to double hcp La, rhombohedral Sb and black P (measured enthalpies usually start from red P or else from white P, which lies higher).", "No lower state came from starting with parallel spins.", "It has no gap, as the valence and conduction bands overlap, by at least 0.30 eV.", "With spin–orbit coupling it has no gap, as the valence and conduction bands overlap by at least 0.45 eV. Without it there is none, as they overlap by at least 0.30 eV. The two overlaps come from different k-points, so a change in them needn't all be the coupling's."], "on_the_method": {"known_error": "On compounds with a large volume per atom in our tests, it missed measured formation enthalpies by 0.06 eV per atom and volumes by 1.7% on average. Its competing phases and elements may have used any of our builds. Put on one zero, their energies agreed within 0.13 meV per atom in nine of ten, but about one magnetic run in fifty ended in another state."}}, "run_times": {"relaxation_and_ground_state": ["The learned potential PET-MAD, first guess at the structure, which DFT may not use (4 atoms): 15 s on 4 vCPUs (AMD EPYC).", "Our DFT code, r²SCAN+rVV10 single point, 4 runs (4 atoms): from 5 s to 10 s (both of those: 256 k-points, spin-polarised, light settings) on 4 vCPUs (AMD EPYC), summing to 29 s.", "Our DFT code, r²SCAN+rVV10 relaxation (4 atoms, 338 k-points, 4 steps): 14 s on 4 vCPUs (AMD EPYC).", "Our DFT code, r²SCAN+rVV10 relaxation (4 atoms, 1,728 k-points, 3 steps): 9 s on 16 vCPUs (AMD EPYC).", "Our DFT code, r²SCAN+rVV10 single point with band energies, 2 runs (4 atoms, 392 k-points): 7 s (bands at 8 k-points) and 17 s (bands at 180 k-points) on 4 vCPUs (AMD EPYC).", "Our DFT code, r²SCAN+rVV10 single point with band energies (4 atoms, 392 k-points, bands at 663 k-points): 10 s on 16 vCPUs (AMD EPYC).", "Our DFT code, r²SCAN+rVV10 single point with density of states (4 atoms, 1,323 k-points): 9 s on 16 vCPUs (AMD EPYC).", "Our DFT code, r²SCAN+rVV10+SOC single point with density of states (4 atoms, 1,323 k-points): 20 s on 16 vCPUs (AMD EPYC).", "Our DFT code, r²SCAN+rVV10+SOC single point with band energies (4 atoms, 1,323 k-points, bands at 10 k-points): 12 s on 16 vCPUs (AMD EPYC).", "Together these used 21 vCPU-minutes."]}}